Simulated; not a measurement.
{"material": "amorphous SiO₂/largely crystalline HfO₂ with an oxide layer of Y", "family": "dipole layers between amorphous silica and largely crystalline hafnia", "design": {"dopant": "Y", "codopant": null, "share": 50}, "added_cations_1e14_per_cm2": {"Y": 7.26}, "method": "Learned potentials made this structure. NEP89 quenched the two films, and PET-MAD relaxed them, and then, with every mass set to 25 u, melted the middle of the stack at 5000 K, held it at 3200 K for 4.5 ps, cooled it to 1400 K in 9 ps and then to 100 K, and relaxed it. r²SCAN at 500 eV (PAW, Γ point, dipole correction) then relaxed it for up to 12 steps, towards 0.12 eV/Å. Atoms tagged 0 stayed where the potentials put them, and those tagged 2 moved as one body. The undoped stacks' and crystalline oxides' values were calculated beforehand in the DFT code, with the same PAW files. A threshold shift is the vacuum step of a blank, which is the same stack with a layer of HfO₂, less this stack's.", "check_against_measurements": "This method missed its check: for six elements, differences between mean shifts were 0.32 V off, where 0.25 was allowed and predicting no change gives 0.44. That supports a large change's direction, and not its size. The other quantities are unchecked. Measured with Y alone, in other stacks: −0.14 V for 0.1 nm of its oxide, and −0.22 V for 0.7 nm (Zheng et al., IEEE Transactions on Electron Devices, 2022).", "limits": "There is no silicon channel, gate metal or fixed charge, and the layer was put at the interface by hand. The potentials have no explicit long-range electrostatics. PET-MAD's energies favour large dipoles more than r²SCAN's do, so it probably exaggerates differences between layers. The slab's free faces can set its gap. The melt's height is fixed by an assumed volume for each oxide, which the added thickness mostly repeats.", "note": "This is one small glass. Its step scatters from glass to glass by 0.6 to 1.2 V, depending on the layer, so only the mean of many is a prediction. A state's shares are as the DFT code divides it among the atoms, and another division would give other shares.", "zero_of_the_shifts": "The blank only adds HfO₂ to HfO₂, which should shift nothing, yet its vacuum step lies 0.26 ± 0.05 V from that of the stack with no layer, for an unknown cause. So the zero of these shifts is unsure by about that much, and those from the blank were mostly more negative than the measured ones.", "threshold_shift_of_all_cells_V": {"mean": -0.468, "standard_error": 0.07, "cells": 128, "mean_from_the_stack_with_no_layer": -0.203}, "r2SCAN": {"vacuum_step_hafnia_less_silica_eV": -0.749, "slab_gap_eV": 4.436, "highest_filled_state_shares": {"O": 0.94, "Si": 0.0, "Hf": 0.02, "Y": 0.03}, "lowest_empty_state_shares": {"O": 0.6, "Si": 0.04, "Hf": 0.14, "Y": 0.21}, "threshold_shift_V": -1.105, "largest_force_left_eV_per_angstrom": 0.087, "dopants": {"Y": {"effective_coordination_number": 5.44, "oxygen_bond_angstrom": 2.262, "share_of_its_oxygens_on_Si": 0.26, "share_of_its_oxygens_on_Hf": 0.77}}, "Si_O_Si_bridges": 44, "oxygens_on_one_Si": 8, "O_O_bonds": 0}, "structure_from_the_learned_potentials": {"cell_angstrom": [10.5, 10.5, 29.0], "elements": "O O O O O O O O O O Si O O Si O Si O Si Si Si O O Si O Si Si O O O O O O O O O Si Si Si Si O O O O Si Si Si Si O O O O O O Si O Si Si Si O Si Si O O O Si O O O O O O O Hf O O Hf O O O Hf Hf O Hf O Hf Hf Hf Hf O Hf O O Hf O O O Hf Hf Hf O O O O O O O O O O O O Hf Hf O Hf Hf O O O Hf O O Hf O O O O O Hf O O O O O O Hf O O Hf O O O O Hf O O O O Y Y O O Y Y Y O O O O Y Y O Y O", "tags": "00000010100110011001011100111000000101111111001101010010101110101011111111121122221111221121212211222221111222121122121111112121212212212211222211111111111111111111", "positions_angstrom": [[5.554, 1.892, 6.069], [6.562, 4.452, 5.56], [10.26, 9.547, 7.506], [0.335, 1.472, 8.625], [4.855, 10.169, 7.433], [3.696, 0.195, 5.092], [10.033, 3.697, 11.593], [0.95, 10.071, 5.179], [9.478, 6.748, 15.408], [6.982, 8.707, 7.534], [5.445, 3.518, 6.363], [7.777, 8.236, 16.812], [4.728, 1.44, 11.388], [2.313, 3.588, 5.996], [0.058, 5.784, 7.772], [3.418, 7.359, 9.493], [3.473, 7.419, 12.87], [0.138, 5.9, 6.157], [1.889, 1.726, 8.228], [3.427, 8.785, 12.103], [4.656, 7.613, 8.338], [1.867, 7.316, 8.89], [9.339, 5.524, 14.322], [7.876, 3.759, 9.682], [2.177, 0.62, 5.553], [10.296, 10.442, 8.835], [8.365, 5.627, 11.433], [2.03, 9.561, 12.421], [7.62, 3.12, 12.28], [8.821, 9.131, 5.476], [3.919, 3.954, 5.905], [5.776, 3.847, 7.953], [0.394, 7.495, 5.807], [2.238, 0.575, 7.161], [6.264, 9.827, 5.293], [5.6, 0.467, 12.327], [7.304, 8.705, 5.921], [3.306, 1.982, 10.822], [0.418, 6.542, 9.142], [10.462, 6.714, 17.969], [8.744, 10.365, 9.495], [6.703, 6.084, 9.717], [3.53, 8.643, 10.475], [3.494, 4.932, 11.599], [7.601, 5.665, 6.003], [6.919, 4.729, 8.757], [7.531, 9.744, 10.385], [8.245, 10.411, 15.051], [7.612, 5.646, 7.625], [3.667, 6.029, 10.39], [9.173, 5.46, 5.556], [10.229, 0.415, 12.498], [2.057, 3.175, 7.544], [10.387, 9.056, 5.963], [0.722, 10.009, 10.136], [5.102, 0.3, 5.949], [8.063, 6.797, 10.349], [5.566, 8.991, 8.299], [2.04, 4.873, 12.416], [1.057, 0.119, 11.653], [8.444, 4.009, 11.219], [7.103, 7.134, 5.466], [7.743, 8.248, 10.993], [1.957, 2.213, 5.13], [0.505, 5.012, 11.893], [1.336, 4.87, 5.646], [6.071, 9.667, 9.677], [0.713, 5.631, 10.424], [3.479, 3.562, 10.747], [9.438, 7.178, 9.507], [3.034, 1.491, 9.321], [7.149, 0.193, 11.704], [4.433, 3.633, 17.203], [10.226, 1.658, 18.192], [10.159, 4.233, 17.977], [1.332, 7.236, 22.375], [3.269, 7.063, 18.18], [9.754, 9.354, 18.217], [8.332, 5.871, 23.851], [10.082, 4.571, 23.48], [4.834, 1.987, 22.378], [4.834, 5.868, 23.847], [10.062, 5.644, 19.699], [8.288, 1.857, 20.156], [1.232, 3.009, 18.533], [7.996, 8.377, 18.814], [6.58, 9.82, 23.477], [6.585, 4.575, 23.478], [1.878, 6.618, 15.604], [6.667, 0.58, 19.789], [6.581, 8.348, 22.085], [1.359, 1.852, 20.259], [1.331, 1.986, 22.379], [1.394, 4.532, 19.834], [1.331, 8.676, 23.9], [8.33, 0.618, 23.854], [4.905, 8.257, 17.694], [10.028, 0.346, 19.73], [10.08, 9.822, 23.478], [3.083, 3.097, 22.094], [10.082, 3.098, 22.092], [8.329, 8.677, 23.897], [4.836, 3.428, 23.904], [4.84, 1.428, 20.203], [8.29, 9.854, 20.181], [6.47, 6.802, 18.365], [8.214, 4.619, 19.664], [4.829, 0.618, 23.85], [10.082, 8.347, 22.088], [3.082, 8.349, 22.088], [1.306, 9.882, 19.897], [8.332, 7.236, 22.373], [3.042, 5.879, 19.806], [10.155, 4.337, 15.095], [4.831, 7.236, 22.373], [3.083, 4.571, 23.48], [2.883, 1.821, 18.104], [1.333, 5.867, 23.848], [2.288, 4.173, 17.089], [6.274, 5.328, 19.667], [1.318, 7.033, 20.243], [4.394, 4.413, 19.224], [0.645, 5.455, 16.469], [4.827, 6.772, 20.34], [8.333, 3.428, 23.904], [8.586, 7.082, 20.203], [10.079, 5.819, 21.892], [6.127, 9.277, 19.013], [8.332, 1.985, 22.38], [4.947, 4.639, 15.573], [1.331, 3.425, 23.908], [3.074, 0.57, 21.893], [7.02, 1.138, 17.84], [3.082, 5.82, 21.894], [10.078, 0.569, 21.895], [2.974, 0.59, 19.789], [4.832, 8.676, 23.901], [6.579, 0.57, 21.894], [6.552, 0.782, 15.909], [5.078, 9.835, 16.305], [1.329, 0.617, 23.852], [6.584, 5.82, 21.89], [6.585, 3.098, 22.091], [3.08, 9.823, 23.478], [3.446, 9.695, 18.359], [4.731, 9.656, 12.607], [7.519, 2.508, 15.366], [5.142, 7.238, 15.966], [6.982, 6.219, 16.242], [1.434, 8.412, 18.305], [4.749, 1.985, 16.13], [1.996, 1.483, 11.632], [8.531, 1.32, 13.395], [3.156, 0.315, 16.446], [8.314, 2.982, 18.08], [6.027, 1.213, 13.702], [6.415, 4.206, 17.752], [4.585, 4.852, 12.793], [10.249, 5.901, 13.023], [6.142, 3.623, 13.946], [3.687, 6.259, 14.595], [1.324, 9.631, 16.373], [9.664, 8.981, 15.952], [7.724, 5.255, 14.276]]}, "structure_after_r2SCAN": {"cell_angstrom": [10.5, 10.5, 29.0], "elements": "O O O O O O O O O O Si O O Si O Si O Si Si Si O O Si O Si Si O O O O O O O O O Si Si Si Si O O O O Si Si Si Si O O O O O O Si O Si Si Si O Si Si O O O Si O O O O O O O Hf O O Hf O O O Hf Hf O Hf O Hf Hf Hf Hf O Hf O O Hf O O O Hf Hf Hf O O O O O O O O O O O O Hf Hf O Hf Hf O O O Hf O O Hf O O O O O Hf O O O O O O Hf O O Hf O O O O Hf O O O O Y Y O O Y Y Y O O O O Y Y O Y O", "tags": "00000010100110011001011100111000000101111111001101010010101110101011111111121122221111221121212211222221111222121122121111112121212212212211222211111111111111111111", "positions_angstrom": [[5.554, 1.892, 6.069], [6.562, 4.452, 5.56], [10.26, 9.547, 7.506], [0.335, 1.472, 8.625], [4.855, 10.169, 7.433], [3.696, 0.195, 5.092], [10.038, 3.649, 11.574], [0.95, 10.071, 5.179], [9.65, 6.744, 15.321], [6.982, 8.707, 7.534], [5.445, 3.518, 6.363], [7.998, 8.308, 16.678], [4.791, 1.377, 11.335], [2.313, 3.588, 5.996], [0.058, 5.784, 7.772], [3.434, 7.349, 9.491], [3.492, 7.393, 12.81], [0.138, 5.9, 6.157], [1.889, 1.726, 8.228], [3.483, 8.775, 12.074], [4.656, 7.613, 8.338], [1.877, 7.316, 8.905], [9.49, 5.515, 14.246], [7.911, 3.759, 9.637], [2.177, 0.62, 5.553], [10.296, 10.442, 8.835], [8.393, 5.608, 11.413], [2.094, 9.563, 12.38], [7.606, 3.109, 12.208], [8.821, 9.131, 5.476], [3.919, 3.954, 5.905], [5.776, 3.847, 7.953], [0.394, 7.495, 5.807], [2.238, 0.575, 7.161], [6.264, 9.827, 5.293], [5.665, 0.442, 12.309], [7.304, 8.705, 5.921], [3.388, 1.969, 10.783], [0.443, 6.522, 9.139], [10.682, 6.787, 17.858], [8.756, 10.356, 9.485], [6.709, 6.073, 9.725], [3.571, 8.644, 10.45], [3.556, 4.908, 11.584], [7.601, 5.665, 6.003], [6.919, 4.729, 8.757], [7.55, 9.722, 10.373], [8.425, 10.454, 14.957], [7.612, 5.646, 7.625], [3.682, 6.015, 10.377], [9.173, 5.46, 5.556], [10.322, 0.427, 12.468], [2.057, 3.175, 7.544], [10.387, 9.056, 5.963], [0.758, 10.01, 10.109], [5.102, 0.3, 5.949], [8.086, 6.782, 10.344], [5.566, 8.991, 8.299], [2.083, 4.765, 12.344], [1.131, 0.124, 11.613], [8.457, 3.997, 11.181], [7.103, 7.134, 5.466], [7.761, 8.23, 10.982], [1.957, 2.213, 5.13], [0.561, 4.943, 11.825], [1.336, 4.87, 5.646], [6.089, 9.656, 9.671], [0.749, 5.516, 10.339], [3.628, 3.541, 10.722], [9.479, 7.17, 9.535], [3.062, 1.496, 9.288], [7.202, 0.17, 11.683], [4.65, 3.704, 17.13], [10.484, 1.73, 18.073], [10.4, 4.305, 17.879], [1.589, 7.276, 22.249], [3.522, 7.136, 18.058], [9.99, 9.422, 18.072], [8.588, 5.91, 23.724], [10.339, 4.611, 23.353], [5.091, 2.027, 22.252], [5.091, 5.908, 23.721], [10.309, 5.706, 19.586], [8.546, 1.903, 20.032], [1.483, 3.079, 18.417], [8.246, 8.43, 18.686], [6.837, 9.86, 23.351], [6.842, 4.614, 23.352], [2.053, 6.73, 15.558], [6.921, 0.629, 19.672], [6.837, 8.387, 21.959], [1.623, 1.918, 20.132], [1.588, 2.025, 22.253], [1.648, 4.598, 19.712], [1.588, 8.716, 23.774], [8.587, 0.658, 23.728], [5.134, 8.349, 17.588], [10.273, 0.398, 19.594], [10.337, 9.862, 23.352], [3.34, 3.137, 21.967], [10.339, 3.137, 21.965], [8.586, 8.717, 23.771], [5.092, 3.467, 23.778], [5.093, 1.471, 20.08], [8.54, 9.9, 20.048], [6.711, 6.866, 18.237], [8.459, 4.677, 19.558], [5.085, 0.658, 23.723], [10.339, 8.387, 21.962], [3.339, 8.388, 21.961], [1.55, 9.952, 19.743], [8.588, 7.275, 22.246], [3.286, 5.956, 19.687], [10.362, 4.352, 14.987], [5.088, 7.276, 22.247], [3.34, 4.611, 23.354], [3.159, 1.912, 17.984], [1.59, 5.906, 23.722], [2.521, 4.252, 16.964], [6.522, 5.396, 19.544], [1.568, 7.096, 20.112], [4.624, 4.476, 19.126], [0.829, 5.514, 16.36], [5.081, 6.841, 20.21], [8.59, 3.468, 23.778], [8.827, 7.135, 20.079], [10.336, 5.858, 21.766], [6.377, 9.347, 18.883], [8.589, 2.025, 22.253], [5.184, 4.774, 15.548], [1.588, 3.465, 23.781], [3.331, 0.609, 21.767], [7.26, 1.217, 17.733], [3.339, 5.86, 21.767], [10.334, 0.609, 21.768], [3.223, 0.656, 19.66], [5.088, 8.716, 23.775], [6.836, 0.61, 21.767], [6.761, 0.82, 15.834], [5.278, 9.932, 16.205], [1.586, 0.657, 23.726], [6.84, 5.859, 21.764], [6.842, 3.138, 21.964], [3.337, 9.863, 23.352], [3.674, 9.771, 18.225], [4.795, 9.624, 12.597], [7.723, 2.521, 15.198], [5.358, 7.367, 15.839], [7.168, 6.283, 16.118], [1.672, 8.479, 18.153], [4.996, 2.105, 15.992], [2.073, 1.489, 11.601], [8.637, 1.379, 13.322], [3.358, 0.412, 16.301], [8.561, 3.049, 17.999], [6.096, 1.204, 13.664], [6.653, 4.254, 17.67], [4.632, 4.862, 12.792], [10.341, 5.908, 12.911], [6.225, 3.612, 13.944], [3.874, 6.341, 14.579], [1.557, 9.709, 16.238], [9.876, 9.041, 15.813], [7.885, 5.236, 14.208]]}, "run_times": ["melt and quench of 2 cells with the learned potential PET-MAD, 64 runs (164 atoms): 2,638 to 8,267 s each on 4 vCPUs (AMD EPYC, Intel Xeon).", "r²SCAN relaxation, 128 runs (164 atoms): 107 to 719 s each on 16 vCPUs (AMD EPYC, Intel Xeon).", "HSE06 single point, 4 runs (164 atoms): 399 to 619 s each on 16 vCPUs (AMD EPYC, Intel Xeon)."]}